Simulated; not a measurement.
{"formula": "Ta2AuZn", "space_group": "P4mm", "property": "Bader charges", "method": {"name": "r²SCAN, with Bader's analysis of the density", "program": "our DFT code", "known_error": "In our tests on over 100 crystals, our DFT code's and VASP's mean charges of an element differed by 0.01 e in the median, and by about 0.3 e at most, in perchlorates, where our DFT code's match a calculation with all the electrons."}, "notes": ["Sites are numbered by element in the order of the structure's list, and are given only where an element's atoms differ by 0.05 e or more.", "A Bader charge is not an oxidation state: in a salt it's usually smaller, and in an alloy it also counts how the atoms share the space.", "Our own script averages the atoms' charges, and gives any maximum of the density on a bond between two like atoms of a non-metal or metalloid to those atoms.", "Electrons between the atoms, as in an electride, count as an atom's unless the density has a maximum there.", "The values leave out spin–orbit coupling."], "values": {"mean_charges_e": {"Ta": 0.4, "Au": -0.77, "Zn": -0.04}, "charges_of_unlike_sites_e": {"Ta1": 0.3, "Ta2": 0.51}, "mean_basin_volumes_Å3": {"Ta": 17.0, "Au": 19.3, "Zn": 13.7}}, "structure": {"cell": {"a": 2.828, "c": 8.364}, "sites": [["Ta", "1a", 0, 0, 0], ["Ta", "1b", 0.5, 0.5, 0.2736], ["Au", "1a", 0, 0, 0.5279], ["Zn", "1b", 0.5, 0.5, 0.7581]], "relaxed_in": "r²SCAN", "starting_structure": "a calculated one from the Alexandria database"}, "ground_state": {"method": "r²SCAN", "program": "our DFT code", "energy_above_hull_meV_per_atom": 83, "magnetic_order": "none"}, "run_times": {"this_property": ["Our DFT code, r²SCAN single point with Bader charges (4 atoms, 3,240 k-points): 34 s on 4 vCPUs (Intel Xeon)."]}}